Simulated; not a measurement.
{"formula": "LaMg5Ga2", "space_group": "Immm", "property": "Bader charges", "method": {"name": "r²SCAN, with Bader's analysis of an all-electron density by linearised augmented plane waves (LAPW), on the structure that was relaxed by PAW", "program": "The DFT code, after a first analysis in the DFT code", "known_error": "LAPW is used since a first analysis by PAW showed a very flat density between the atoms. There a small change of the density can create, remove or multiply the electrons outside the atoms, and the DFT code warns that even a small error or strain can change an atom's charge by over 1 e. We give no figure for LAPW's own error, and these values are for one functional, one volume and one k-mesh, and for its default basis. A larger basis can still change or remove a faint maximum."}, "notes": ["A Bader charge is not an oxidation state: in a salt it's usually smaller, and in an alloy it also counts how the atoms share the space.", "Our own script averages the atoms' charges, and gives any maximum of the density on a bond between two like atoms of a non-metal or metalloid to those atoms.", "Electrons between the atoms, as in an electride, count as an atom's unless the density has a maximum there."], "values": {"mean_charges_e": {"La": 1.35, "Mg": 1.09, "Ga": -3.4}, "mean_basin_volumes_Å3": {"La": 27.4, "Mg": 11.8, "Ga": 49.0}}, "structure": {"cell": {"a": 4.365, "b": 8.179, "c": 10.327}, "sites": [["La", "2a", 0, 0, 0], ["Mg", "2d", 0.5, 0, 0.5], ["Mg", "8l", 0, 0.1823, 0.3441], ["Ga", "4j", 0.5, 0, 0.2317]], "relaxed_in": "r²SCAN", "starting_structure": "a calculated one from the Alexandria database"}, "ground_state": {"method": "r²SCAN", "program": "dft", "energy_above_hull_meV_per_atom": 29, "magnetic_order": "none"}, "notes_on_the_results": {"notes": ["LAPW finds no maxima of the density that belong to no atom, but a small change of the density could create some.", "A run by PAW on the same build, with a cutoff of 700 eV, has no electrons outside the atoms, and the same charges within 0.02 e."]}, "run_times": {"this_property": ["r²SCAN single point with Bader charges (8 atoms, 540 k-points): 24 s on 4 vCPUs (AMD EPYC).", "r²SCAN all-electron LAPW single point with Bader charges (8 atoms, 540 k-points): 1.8 min on 4 vCPUs (Intel Xeon).", "r²SCAN single point with Bader charges (8 atoms, 540 k-points, 700 eV cutoff): 35 s on 4 vCPUs (Intel Xeon).", "Together these used 11 vCPU-minutes."]}}